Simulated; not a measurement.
{"formula": "Cs2Mn3Te4", "space_group": "Ibam", "property": "infrared spectrum", "method": {"name": "r²SCAN+rVV10, from the harmonic vibrations at Γ and the Born charges, with those charges from Berry phases, and with the electronic permittivity in HSE06", "program": "dft", "known_error": "In our tests of r²SCAN on 200 measured infrared and Raman lines of 41 crystals, half of the frequencies were within 1.6% and nine in ten within 7%, soft ones worst, but no intensity was compared with a measurement; none of those tests was on a magnet."}, "notes": ["By symmetry, the optical modes are 6Ag + 8B1g + 6B2g + 7B3g, seen in Raman spectra alone; 6B1u + 6B2u + 7B3u, seen in infrared spectra alone; and 5Au, seen in neither.", "Only a few kinds of bond are examined in naming a mode's motion, so it may also stretch others.", "The lines are at their harmonic, transverse frequencies. Stability away from Γ wasn't calculated. Intensities are areas, averaged over directions and for a mole of the formula as it's written. A relative one has the largest as 100, and is null where symmetry forbids the line. Brackets give the direction of the field that is absorbed. Only the main shares of the kinetic energy are given.", "The values leave out spin–orbit coupling.", "The remaining notes are on the crystal's structure and ground state.", "Without a U, the gap in r²SCAN+rVV10 of a compound with moments on an open d shell can be several times too narrow.", "With spin–orbit coupling a gap in r²SCAN+rVV10 is usually too narrow, so it needn't be nearer the real one than the gap without.", "r²SCAN+rVV10 can choose the wrong magnetic order, or give one to a crystal that really has none."], "caution": "Some of these results are doubtful; see the notes after them.", "values": {"infrared_active_lines": 19, "strongest_line_cm-1": 180, "its_intensity_km_per_mol": 277, "total_intensity_km_per_mol": 766, "highest_polar_longitudinal_frequency_cm-1": 219, "lines": [{"frequency_cm-1": 38, "symmetry": "B1g", "relative_intensity": null, "raman_active": true, "kinetic_energy": "Te 63%, Cs 28%"}, {"frequency_cm-1": 39, "symmetry": "Au", "relative_intensity": null, "raman_active": false, "kinetic_energy": "Cs 56%, Te 31%"}, {"frequency_cm-1": 39, "symmetry": "B2g", "relative_intensity": null, "raman_active": true, "kinetic_energy": "Cs 54%, Te 40%"}, {"frequency_cm-1": 40, "symmetry": "B3u (∥ a)", "relative_intensity": 0, "raman_active": false, "kinetic_energy": "Te 48%, Cs 34%, Mn 17%"}, {"frequency_cm-1": 46, "symmetry": "B1u (∥ c)", "relative_intensity": 0, "raman_active": false, "kinetic_energy": "Te 79%, Mn 20%"}, {"frequency_cm-1": 47, "symmetry": "Ag", "relative_intensity": null, "raman_active": true, "kinetic_energy": "Cs 70%, Te 26%"}, {"frequency_cm-1": 50, "symmetry": "B3g", "relative_intensity": null, "raman_active": true, "kinetic_energy": "Cs 88%"}, {"frequency_cm-1": 50, "symmetry": "B1g", "relative_intensity": null, "raman_active": true, "kinetic_energy": "Cs 62%, Te 30%"}, {"frequency_cm-1": 51, "symmetry": "B2u (∥ b)", "relative_intensity": 0, "raman_active": false, "kinetic_energy": "Cs 95%"}, {"frequency_cm-1": 57, "symmetry": "Ag", "relative_intensity": null, "raman_active": true, "kinetic_energy": "Cs 94%"}, {"frequency_cm-1": 58, "symmetry": "B3u (∥ a)", "relative_intensity": 8, "raman_active": false, "kinetic_energy": "Cs 69%, Te 21%"}, {"frequency_cm-1": 58, "symmetry": "B3g", "relative_intensity": null, "raman_active": true, "kinetic_energy": "Te 87%"}, {"frequency_cm-1": 60, "symmetry": "B2u (∥ b)", "relative_intensity": 9, "raman_active": false, "kinetic_energy": "Cs 71%, Te 20%"}, {"frequency_cm-1": 61, "symmetry": "B3g", "relative_intensity": null, "raman_active": true, "kinetic_energy": "Te 62%, Mn 28%"}, {"frequency_cm-1": 63, "symmetry": "B1g", "relative_intensity": null, "raman_active": true, "kinetic_energy": "Cs 70%, Te 26%"}, {"frequency_cm-1": 63, "symmetry": "B3u (∥ a)", "relative_intensity": 2, "raman_active": false, "kinetic_energy": "Cs 55%, Te 34%"}, {"frequency_cm-1": 63, "symmetry": "B2g", "relative_intensity": null, "raman_active": true, "kinetic_energy": "Te 56%, Cs 32%"}, {"frequency_cm-1": 65, "symmetry": "B1u (∥ c)", "relative_intensity": 0, "raman_active": false, "kinetic_energy": "Te 71%, Mn 26%"}, {"frequency_cm-1": 67, "symmetry": "B1u (∥ c)", "relative_intensity": 25, "raman_active": false, "kinetic_energy": "Cs 68%, Te 25%"}, {"frequency_cm-1": 68, "symmetry": "Au", "relative_intensity": null, "raman_active": false, "kinetic_energy": "Cs 44%, Te 41%"}, {"frequency_cm-1": 71, "symmetry": "B1g", "relative_intensity": null, "raman_active": true, "kinetic_energy": "Te 43%, Cs 38%, Mn 18%"}, {"frequency_cm-1": 73, "symmetry": "Ag", "relative_intensity": null, "raman_active": true, "kinetic_energy": "Te 55%, Cs 33%"}, {"frequency_cm-1": 73, "symmetry": "B3u (∥ a)", "relative_intensity": 0, "raman_active": false, "kinetic_energy": "Te 70%, Mn 16%"}, {"frequency_cm-1": 75, "symmetry": "B2u (∥ b)", "relative_intensity": 0, "raman_active": false, "kinetic_energy": "Te 85%"}, {"frequency_cm-1": 77, "symmetry": "B2g", "relative_intensity": null, "raman_active": true, "kinetic_energy": "Te 66%, Mn 21%"}, {"frequency_cm-1": 83, "symmetry": "B3g", "relative_intensity": null, "raman_active": true, "kinetic_energy": "Te 79%, Mn 20%"}, {"frequency_cm-1": 86, "symmetry": "Au", "relative_intensity": null, "raman_active": false, "kinetic_energy": "Te 99%"}, {"frequency_cm-1": 89, "symmetry": "B1g", "relative_intensity": null, "raman_active": true, "kinetic_energy": "Te 75%, Mn 23%"}, {"frequency_cm-1": 105, "symmetry": "B2u (∥ b)", "relative_intensity": 2, "raman_active": false, "kinetic_energy": "Te 85%"}, {"frequency_cm-1": 116, "symmetry": "Ag", "relative_intensity": null, "raman_active": true, "kinetic_energy": "Te 89%"}, {"frequency_cm-1": 125, "symmetry": "B2g", "relative_intensity": null, "raman_active": true, "kinetic_energy": "Te 98%"}, {"frequency_cm-1": 127, "symmetry": "Au", "relative_intensity": null, "raman_active": false, "kinetic_energy": "Te 100%"}, {"frequency_cm-1": 129, "symmetry": "Ag", "relative_intensity": null, "raman_active": true, "kinetic_energy": "Te 99%"}, {"frequency_cm-1": 161, "symmetry": "B3g", "relative_intensity": null, "raman_active": true, "kinetic_energy": "Mn 88%", "motion": "stretches Mn–Te"}, {"frequency_cm-1": 162, "symmetry": "B2g", "relative_intensity": null, "raman_active": true, "kinetic_energy": "Mn 84%, Te 16%", "motion": "stretches Mn–Te"}, {"frequency_cm-1": 163, "symmetry": "B3u (∥ a)", "relative_intensity": 6, "raman_active": false, "kinetic_energy": "Mn 86%", "motion": "stretches Mn–Te"}, {"frequency_cm-1": 165, "symmetry": "B1g", "relative_intensity": null, "raman_active": true, "kinetic_energy": "Mn 88%", "motion": "stretches Mn–Te"}, {"frequency_cm-1": 165, "symmetry": "Ag", "relative_intensity": null, "raman_active": true, "kinetic_energy": "Mn 75%, Te 25%", "motion": "stretches Mn–Te"}, {"frequency_cm-1": 168, "symmetry": "B1u (∥ c)", "relative_intensity": 0, "raman_active": false, "kinetic_energy": "Mn 86%", "motion": "stretches Mn–Te"}, {"frequency_cm-1": 177, "symmetry": "B3g", "relative_intensity": null, "raman_active": true, "kinetic_energy": "Mn 69%, Te 31%", "motion": "stretches Mn–Te"}, {"frequency_cm-1": 180, "symmetry": "B1u (∥ c)", "relative_intensity": 0, "raman_active": false, "kinetic_energy": "Mn 68%, Te 32%", "motion": "stretches Mn–Te"}, {"frequency_cm-1": 180, "symmetry": "B2u (∥ b)", "relative_intensity": 100, "raman_active": false, "kinetic_energy": "Mn 71%, Te 29%", "motion": "stretches Mn–Te"}, {"frequency_cm-1": 180, "symmetry": "B3u (∥ a)", "relative_intensity": 90, "raman_active": false, "kinetic_energy": "Mn 69%, Te 30%", "motion": "stretches Mn–Te"}, {"frequency_cm-1": 183, "symmetry": "B1g", "relative_intensity": null, "raman_active": true, "kinetic_energy": "Mn 71%, Te 29%", "motion": "stretches Mn–Te"}, {"frequency_cm-1": 195, "symmetry": "B2g", "relative_intensity": null, "raman_active": true, "kinetic_energy": "Mn 76%, Te 24%", "motion": "stretches Mn–Te"}, {"frequency_cm-1": 199, "symmetry": "Au", "relative_intensity": null, "raman_active": false, "kinetic_energy": "Mn 72%, Te 28%", "motion": "stretches Mn–Te"}, {"frequency_cm-1": 204, "symmetry": "B3g", "relative_intensity": null, "raman_active": true, "kinetic_energy": "Mn 80%, Te 20%", "motion": "stretches Mn–Te"}, {"frequency_cm-1": 204, "symmetry": "B2u (∥ b)", "relative_intensity": 2, "raman_active": false, "kinetic_energy": "Mn 78%, Te 22%", "motion": "stretches Mn–Te"}, {"frequency_cm-1": 206, "symmetry": "B3u (∥ a)", "relative_intensity": 4, "raman_active": false, "kinetic_energy": "Mn 73%, Te 27%", "motion": "stretches Mn–Te"}, {"frequency_cm-1": 211, "symmetry": "B1g", "relative_intensity": null, "raman_active": true, "kinetic_energy": "Mn 77%, Te 23%", "motion": "stretches Mn–Te"}, {"frequency_cm-1": 212, "symmetry": "B1u (∥ c)", "relative_intensity": 28, "raman_active": false, "kinetic_energy": "Mn 75%, Te 25%", "motion": "stretches Mn–Te"}]}, "structure": {"cell": {"a": 6.39, "b": 12.702, "c": 15.402}, "sites": [["Cs", "8j", 0.2381, 0.3772, 0], ["Mn", "4a", 0, 0, 0.25], ["Mn", "8g", 0, 0.2552, 0.25], ["Te", "16k", 0.2376, 0.1286, 0.148]], "relaxed_in": "r²SCAN+rVV10", "starting_structure": "a measured one from the Crystallography Open Database"}, "ground_state": {"method": "r²SCAN+rVV10", "program": "dft", "energy_above_hull_meV_per_atom": 0, "magnetic_order": "antiferromagnetic"}, "notes_on_the_results": {"notes": ["Those differ slightly, which adds to the error of any difference between the runs, and can by itself fail a check.", "The field's k-mesh was a little too coarse. So HSE06's response is corrected by half of the change that PBEsol+U shows from that mesh to a converged one, since HSE06's electronic permittivity changed by about that share in our tests. Uncorrected, the mean electronic permittivity is 5.06. In our tests HSE06's electronic permittivity was 5% below the measured one in MnO, and 7 to 25% below PBEsol+U's in four oxides.", "The second strongest line, at 180 cm⁻¹, is 90% as strong as the strongest, so a small error could make them change places.", "The Born charges, as means over directions and each element's atoms, are 1.41 for Cs, 1.41 for Mn and −1.77 for Te. A line's dipole needn't follow from the mean Born charges, since their principal values run from 1.16 to 1.76 for Cs, from 0.77 to 2.39 for Mn and from −2.29 to −1.14 for Te."]}, "run_times": {"this_property": ["r²SCAN+rVV10 finite-difference Γ-point phonons with their ground state (18 atoms, 45 k-points, spin-polarised): 15 min on 16 vCPUs (AMD EPYC).", "r²SCAN+rVV10 single point with Berry-phase polarisation, 16 runs (18 atoms, 5×5×5 k-mesh, spin-polarised): 41 s to 2.0 min each on 16 vCPUs (AMD EPYC), summing to 26 min.", "HSE06 single point (18 atoms, 16 k-points, spin-polarised): 81 s on 16 vCPUs (AMD EPYC).", "HSE06 DFPT permittivity and Born charges with their ground state (18 atoms, 16 k-points, spin-polarised): 75 min on 32 vCPUs (AMD EPYC).", "PBEsol+U single point (18 atoms, 24 k-points, spin-polarised): 31 s on 4 vCPUs (AMD EPYC).", "PBEsol+U single point (18 atoms, 72 k-points, spin-polarised): 17 s on 16 vCPUs (AMD EPYC).", "PBEsol+U single point with band energies, 3 runs (18 atoms, 72 k-points, spin-polarised): from 25 s (bands at 8 k-points) to 46 s (bands at 31 k-points) on 16 vCPUs (AMD EPYC), summing to 1.8 min.", "PBEsol+U DFPT permittivity and Born charges with their ground state (18 atoms, 16 k-points, spin-polarised): 5.7 min on 16 vCPUs (AMD EPYC).", "PBEsol+U DFPT permittivity and Born charges with their ground state (18 atoms, 45 k-points, further k-points of its own for the field's response, spin-polarised): 1.9 min on 16 vCPUs (AMD EPYC).", "Together these used 54 vCPU-hours."]}}